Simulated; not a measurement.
{"formula": "Mg6CrS8", "space_group": "Fm-3m", "property": "lattice thermal conductivity", "of": {"temperature_K": 600}, "method": {"name": "the phonons' Boltzmann equation with three-phonon, four-phonon and isotope scattering but none by electrons or spins, and wave-like tunnelling between branches, on forces from r²SCAN", "program": "The DFT code, phono3py 4.13 and FourPhonon 1.3, with our own scripts for the force constants", "known_error": "In our tests near 300 K, some in PBEsol, crystals that were too anharmonic for this method or had imaginary modes came out at 0.3 to 4 times the measured value."}, "notes": ["The crystal is taken as perfectly ordered, and any mixing of its elements on one kind of site, as in a solid solution, would usually lower the conductivity, and greatly if their masses differ widely.", "An element's sites are numbered in the order in which the structure lists them.", "The supercells' electrons are smeared by 0.2 eV, which weakens any anomaly that comes from the Fermi surface.", "Wavevectors q are in the reciprocal axes of the conventional cell.", "The remaining notes are on the crystal's structure and ground state.", "Without a U, r²SCAN can turn an insulating sulfide or selenide with moments into a metal, as r²SCAN did GaV₄S₈ in our tests, though most such metals had no gap in HSE06 either.", "r²SCAN can give a metal moments that are too large, or that the real one lacks, and can choose the wrong order."], "caution": "Some of these results are doubtful; see the notes after them.", "structure": {"cell": {"a": 10.315}, "sites": [["Mg", "24d", 0, 0.25, 0.25], ["Cr", "4a", 0, 0, 0], ["S", "8c", 0.25, 0.25, 0.25], ["S", "24e", 0.2359, 0, 0]], "relaxed_in": "r²SCAN", "starting_structure": "a calculated one from the Alexandria database"}, "values": {"conductivity_W_per_m_K": null}, "ground_state": {"method": "r²SCAN", "program": "dft", "energy_above_hull_meV_per_atom": 71, "magnetic_order": "ferromagnetic", "kind_of_order_is_decided_in_this_method": false}, "notes_on_the_results": {"notes": ["The conductivity isn't settled, since in displacements as large as thermal motion's at 600 K the cubic forces are 30.0% of the harmonic ones, and we trust force constants of the lattice at rest only up to 30%. Its phonons' widths are on average 5.5% of their frequencies. The fitted force constants give no imaginary phonon.", "The solution itself came to 2.08 W/(m K), as a mean over directions. That and the figures below may be far off, and count as no values. In our tests, crystals that were too anharmonic mostly came out at 0.4 to 0.9 times their measured conductivities, but CuI at 4 times. The force constants were fitted to the forces in 42 randomly displaced supercells, without the long-range forces of Born charges, which need a gap.", "The forces are those of the ferromagnetic state that was calculated, at 0 K. Heat that the spins carry is left out, and so is their scattering of phonons. That scattering would lower the lattice's part, above all where the spins are disordered. In r²SCAN the crystal has no gap, or one of under 0.1 eV. Heat that electrons carry, which is most of a good metal's, is left out, and so is their scattering of phonons. In our test, InAs, InSb and black phosphorus, whose calculated gaps are under 0.1 eV, came within 13% of their measured conductivities. Cu, TiC and θ-TaN came within 15% of the lattice's part in published calculations that have that scattering, but W was 4 times as high. Al was about 2 to 3.5 times as high as published even without it. TiN, HfN, TaC and NbC, which were checked for their high values, were 4 to 9 times as high as published lattice parts.", "The heat capacity is 2.21 MJ/(m³ K). In displacements as large as classical thermal motion's, the cubic forces are 30% of the harmonic ones. The strongest bonds set that figure, which says little of a loosely held atom. Over all the modes, most of which carry little heat, the phonons' widths are on average 5.5% of their frequencies, and would be 3.7% without four-phonon scattering. Four-phonon collisions make 16% of the scattering of those that carry the heat.", "Half of the heat is carried by phonons below 68 cm⁻¹, and nine tenths below 233, in a spectrum that reaches 333. Half is carried by free paths of over 6.2 nm, in modes that hold 1.1% of the heat capacity. Half is carried by phonons that are faster than 3.1 km/s, and half by those that live longer than 1.8 ps. These medians follow whichever modes still carry the heat, so more scattering can raise them.", "By frequency, in steps of 50 cm⁻¹ from zero, the shares of the heat are 37, 26, 8, 13, 10 and 5%, with 1% above 300. By branch, counted from the lowest at each wavevector, the first 6 carry 26, 16, 21, 1, 2 and 2%, and the other 39 together 32%.", "These are the 8 modes with the largest shares of the heat on this mesh of 729 wavevectors, each with its number of equivalent wavevectors, its frequency, speed and lifetime, and their joint share: branch 3 at q = (1/9, 1/9, 1/9), ×8, 39 cm⁻¹, 6.1 km/s, 14 ps, 11.2%; branch 2 at q = (2/9, 0, 0), ×6, 23 cm⁻¹, 3.2 km/s, 32 ps, 4.9%; branch 1 at q = (2/9, 0, 0), ×6, 23 cm⁻¹, 3.2 km/s, 32 ps, 4.9%; branch 1 at q = (2/9, 2/9, 0), ×12, 33 cm⁻¹, 3.2 km/s, 16 ps, 4.2%; branch 1 at q = (4/9, 2/9, 0), ×24, 51 cm⁻¹, 3.1 km/s, 6.6 ps, 2.5%; branch 3 at q = (2/9, 2/9, 0), ×12, 64 cm⁻¹, 5.7 km/s, 3.1 ps, 2.5%; branch 1 at q = (1/3, 1/9, 1/9), ×24, 40 cm⁻¹, 3.3 km/s, 4.4 ps, 2.2%; branch 2 at q = (1/3, 1/9, 1/9), ×24, 43 cm⁻¹, 3.6 km/s, 3.3 ps, 2.0%. The modes nearest Γ also stand for the longer waves that the mesh misses, so their shares, and those of the lowest frequencies, depend on the mesh. The four-phonon rates are sampled at random, so the lifetime and share of a mode that is scattered mostly that way can be far off.", "It would be 17% higher without four-phonon scattering, the same with one isotope of each element, and the same by relaxation times. Tunnelling between modes gives 33% of it, or 0.68 W/(m K), which is left out of the shares of the heat above. Our own correction for the longest sound waves, which phono3py's mesh samples poorly, gives 8% of the conductivity. In grains of 100 nm, whose walls scatter every phonon, it is 1.83 W/(m K), or 88% as much. That includes 0.69 W/(m K) of tunnelling, which was calculated again with the walls' scattering added to the modes' widths. Of the heat in those grains, tunnelling aside, half is carried below 82 cm⁻¹ and nine tenths below 242, and the lowest three branches carry 55%. Tunnelling isn't calculated again for the mean values without four-phonon scattering and with one isotope of each element, but is held at 0.68 W/(m K).", "By the fitted force constants, the lowest optical mode at Γ is 120 cm⁻¹, with 43% of its kinetic energy on Mg, 33% on S (27% on S2) and 24% on Cr; and the lowest mode of the waves that double the cell, at L, is 81 cm⁻¹, moving the atoms mostly across the wavevector, with 48% of its kinetic energy on S (45% on S2), 40% on Cr and 12% on Mg. A mode can be low because its atoms are heavy, so these shares needn't show which atom is held most loosely.", "At 600 K its phonons are strongly damped. Heat then also shifts their frequencies, which is left out, and can change the value by a third or more.", "A separate calculation of its harmonic spectrum, by frozen waves, found no imaginary mode at its own wavevectors.", "The remaining notes are on the crystal's structure and ground state.", "The magnetic order is undecided, since the lowest states are too close to rank with confidence.", "The ground state's Fermi level lies about 0.2 eV below a gap of about 2.1 eV, with 1 hole between them for every 15 atoms."]}, "run_times": {"this_property": ["Drawing of randomly displaced supercells: 1 s on 4 vCPUs (AMD EPYC).", "r²SCAN single point, 46 runs (spin-polarised): from 23 s (60 atoms, 16 k-points) to 5.2 min (75 atoms, 50 k-points) on 16 vCPUs, summing to 78 min.", "phono3py and FourPhonon, phonon Boltzmann transport with three-phonon scattering and randomly sampled four-phonon processes, after a fit of force constants to given forces (15 atoms, 729 three-phonon q-points): 90 s on 16 vCPUs (Intel Xeon).", "Together these used 21 vCPU-hours."]}}